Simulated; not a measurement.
{"title": "A matched pair for the selective deposition of TaN: TaCl₅, with SiMe₃(NMe₂) as the inhibitor, on Ru(0001) and on SiO₂", "precursor": "TaCl₅ [tantalum pentachloride]", "inhibitor": "SiMe₃(NMe₂) [(dimethylamino)trimethylsilane]", "co-reactant": "NH₃ [ammonia]", "series": ["Selective deposition: TaCl₅ [tantalum pentachloride], after SiMe₃(NMe₂) [(dimethylamino)trimethylsilane], on two surfaces. The first is each member in turn, and the second is amorphous SiO₂ with 4.1 OH per nm²", "Selective deposition: each precursor, after SiMe₃(NMe₂) [(dimethylamino)trimethylsilane], on two surfaces. The first is bare Ru(0001), and the second is amorphous SiO₂ with 4.1 OH per nm²"], "method": "Plane-wave PAW DFT, on periodic slabs. Learned potentials quenched any glass and proposed the poses and paths, and r²SCAN+rVV10 refined the lowest, so it gives the structures, bond lengths and charges. The other functionals' energies are single points on those structures, with hybrids only where the slab has a gap. A lower pose or path may exist, and only a few sorts of first reaction were searched. On a layer those were up to three sorts at what is left of the surface, and one attack on the inhibitor.", "known_errors": "Such calculations failed our test of whether they predict a measured selectivity. A kinetic rule, which we fixed beforehand, turned their energies into a call of growth on one surface, on the other, or with no selectivity. It was right for 22 of 50 published cases (44%), where always saying “no selectivity” is right for 25. Of the 25 selective cases it got 6 and had 3 backwards, and it called 9 of the other 25 selective. Where all the functionals agreed it was right for 19 of 38. On 24 further cases it got 11, as does that same guess. This tests the slabs, the energies and that rule together, and says nothing of any one energy's accuracy. The simpler comparisons of rates that are given here weren't tested themselves, and neither they nor the methods' agreement should be read as a forecast of whether or where a film grows. Each surface is one small, ideal patch, which is taken to stay as it is. A rate is that of the most reactive site that was found, however scarce, so a face with few such sites can seem as reactive as one with many. Steps, grain boundaries, dirt, later reactions, the precursor's decomposition in the gas and the growth of nuclei are left out, so a ratio of first steps' rates isn't a film's selectivity. This method's transition states missed our check against measurements: r²SCAN+rVV10 put 18 of 19, mostly of small molecules on silicon and metals, lower against the gas than experiments do, and was off by 0.38 eV on average (76% of their mean size, or 3.7 decades in a rate at 250 °C), and rev-vdW-DF2 by 0.30 eV (59%). A second check judged r²SCAN+rVV10's mean errors by pass marks that we fixed beforehand. Its measurements are mostly of small molecules, and its desorptions mostly of weakly bound ones, near 200 K. The 55 free-energy barriers to desorption from metals were 22% off, mostly too high, which passes, but is no better than guessing one value for all (rev-vdW-DF2 was 30% off, mostly too low, and misses). Without Au and Ag r²SCAN+rVV10's error is 32%, which would miss. The 31 on bare oxides and graphite were 18% off, which passes (rev-vdW-DF2 was 29% off, and misses). The 20 prefactors of desorption were 1.5 decades off, mostly too high, which only just passes, but is no better than guessing one value for all. The 16 free-energy barriers to a first reaction on metals were 26% off, mostly too low, which misses (rev-vdW-DF2 was 26% off, mostly too low, and misses). The 14 free-energy barriers to a layer's decomposition on metals were 51% off, mostly too high, which misses, and is no better than guessing one value for all (rev-vdW-DF2 was 50% off, and misses). The worst was four times too high, in a perfect layer that left its fragments no free site, and 3 more layers gave no value. The 10 chances that a precursor reacts at a collision were 4.2 decades off, too high in 8, which misses, and is no better than guessing one value for all (rev-vdW-DF2 was 4.0 decades off, too high in 8, and misses). About half of those references are our estimates from the dose that saturates a face, whereas the calculation is for its best site. The 12 chances that H₂ or CH₄ reacts at a collision with a metal were 1.6 decades off, too high in 12, which passes (rev-vdW-DF2 was 1.0 decades off, too high in 10, and passes). The 43 full layers' densities were 27% off, which misses. On metals the outcome was right for 42 of 43 molecules that react on heating, and 18 of 27 that leave whole, which misses. Another 5 of its slowest cases hadn't ended. No rate was checked for a precursor of Mo, Ru or Hf, on a native oxide, or for any precursor on a layer. The SiO₂ slab isn't in its lowest form. The values here count from the slab as it was prepared, unless they say otherwise.", "definitions": "Energies are electronic ones, in eV, with no zero-point term. A binding energy, a top and a reaction energy count from the surface and the molecule apart, and are negative where they lie lower. A reaction's top is its highest saddle, or what stands in for one, and its products may lie higher still. Its barrier is that top above the whole molecule's bound state, as it's given. No barrier was searched between that state and the gas or a path's start, so the desorption barrier is taken as the binding's size. A reaction's values are those of the site where its path was followed, and its product may lie lower at another. A table of the fastest reaction's rates takes each method's own fastest at each temperature. But on a layer each reaction's way in from the gas was followed too, and gives the top where it's the harder step. A layer's loss counts from the intact layer, with any co-reactant apart. It's that of one of the better-held molecules, so a weaker one may go sooner, and the last ones later. A method that has no value for it is given r²SCAN+rVV10's in the fates. Those and the uptakes are a freshly dosed layer's, before any co-reactant. A star marks what is bound to the surface, and ·H a molecule or ligand that has taken up a hydrogen.", "rates": {"about": "Rates are by transition-state theory, from each named method's energies on r²SCAN+rVV10's structures, with a value for each temperature. The spread is the range of the methods' logarithms. rev-vdW-DF2 and optB88-vdW are close kin, so their agreement shows little. Gases are ideal, with their translation, rigid rotation, symmetry number and spin. Calculated vibrations are r²SCAN+rVV10's harmonic ones, of the whole molecule and of the surface's light atoms that it engages. A small imaginary one counts as real, and any under 50 cm⁻¹ is raised to that. Vibrations from the clean face are r²SCAN+rVV10's harmonic ones for the same sort of state without the inhibitor, so they leave out any entropy that crowding takes. Estimated vibrations come from a rule of ours, which turns a gas's rigid motions into soft vibrations and is fitted to calculated ones, so their prefactors are only typical ones. On 919 calculated states, most of them outside that fit, it misses the free energy's thermal part by 12% on average (about 13-fold in a rate at 280 °C), and by far more with bulky ligands, so it's shifted to match a like calculated state where there is one. Every site is taken to cover 0.2 nm², to match the calculated one, to ignore its neighbours and to trap each molecule that strikes it while it's empty. Desorption follows from that by detailed balance. “At once” marks a constant over kT/h, about 10¹³ s⁻¹, where this theory fails and no spread is given. A reaction's rate is how fast an unreacted site is converted for good, if that were its only reaction. A product can fall back until its by-product leaves, or until a further step uses it up, which is assumed to take a second. Only the time that a site spends unreacted is counted, unless a reaction's note says otherwise, so a rate can exceed that step's. A layer's group that leaves as a molecule counts as lost only once it's in the gas. An H atom that splits off an arriving molecule on a metal is assumed not to return. The rate includes the wait for a molecule, so it can't exceed the collisions, and methods that all reach that limit may still differ on the barrier. Tunnelling, other conformers and a weakly bound molecule's free gliding are left out, so the spread isn't the whole error. These are single steps on an ideal face, and not rates of growth.", "celsius": [250, 400, 550], "pressures_Pa": {"precursor": 10, "inhibitor": 100, "co-reactant": 100}}, "surfaces": {"Ru(0001)": {"is": "bare Ru(0001)", "work_function_eV": {"r²SCAN+rVV10": 5.15}}, "SiO₂": {"is": "amorphous SiO₂ with 4.1 OH per nm²", "note": "This is one patch of 1.5 nm² of one glass, whose sites differ from each other and from other patches'. It has strained small rings, and hollows about 5 Å deep.", "slab's_band_edges_from_the_vacuum_eV": {"r²SCAN+rVV10": {"highest_filled": -8.15, "lowest_empty": -1.93}, "HSE06-D3(BJ)": {"highest_filled": -9.09, "lowest_empty": -1.75}}}}, "precursor_on_the_clean_surfaces": {"Ru(0001)": {"cell": "1.01 nm², 64 atoms before the gas, 3×3 k-points and 510 eV", "whole_molecule": {"held_by": "3 bonds between its Ta and the face's Ru and 6 bonds between its Cl and the face's Ru", "shortest_distances_Å": {"its Ta to the face's Ru": 2.49, "its Cl to the face's Ru": 2.43}, "its_most_stretched_bond": "Ta–Cl, by 15%", "bader_charge_of_the_bound_molecule_e": -0.68, "binding_energy_eV": {"r²SCAN+rVV10": -4.08, "rev-vdW-DF2": -3.48, "optB88-vdW": -3.35, "spread": "0.73 eV (18%)"}, "vibrations": "calculated", "desorption": {"log10_prefactor_per_second_at_400_C": 17.4, "log10_rate_constant_per_second": {"r²SCAN+rVV10": [-20.6, -12.1, -6.8], "rev-vdW-DF2": [-14.8, -7.6, -3.1], "optB88-vdW": [-13.6, -6.6, -2.3], "spread": [7.0, 5.5, 4.5]}}}, "fastest_reaction_by_r²SCAN+rVV10_at_400_C": {"equation": "TaCl₅ → TaCl₄* + Cl*", "doubts": ["Some of these results are doubtful; see the notes after them."], "sort": "scission of its Ta–Cl bond", "lengths_at_its_top_Å": {"Ta–Cl, parting": 3.09}, "bader_charge_of_the_gas's_atoms_at_its_end_e": -0.76, "vibrations": "calculated", "log10_prefactor_per_second_at_400_C": 12.6, "notes_on_the_results": {"doubts": ["Its reaction energy is that of a lower form of the product, to which no way was calculated."]}}}, "SiO₂": {"cell": "1.45 nm², 101 atoms before the gas, 1×1 k-points and 540 eV", "whole_molecule": {"held_by": "1 bond between its Ta and the face's O and 1 hydrogen bond between its Cl and the face's H", "shortest_distances_Å": {"its Ta to the face's O": 2.24, "its Cl to the face's H": 2.37}, "its_most_stretched_bond": "Ta–Cl, by 4%", "bader_charge_of_the_bound_molecule_e": -0.05, "binding_energy_eV": {"r²SCAN+rVV10": -1.22, "rev-vdW-DF2": -1.0, "optB88-vdW": -1.18, "HSE06-D3(BJ)": -1.23, "ωB97M-V": -1.25, "spread": "0.25 eV (20%)"}, "vibrations": "calculated", "desorption": {"log10_prefactor_per_second_at_400_C": 17.4, "log10_rate_constant_per_second": {"r²SCAN+rVV10": [6.8, 9.2, 10.6], "rev-vdW-DF2": [8.9, 10.8, 12.0], "optB88-vdW": [7.2, 9.5, 10.9], "HSE06-D3(BJ)": [6.7, 9.1, 10.6], "ωB97M-V": [6.5, 9.0, 10.5], "spread": [2.4, 1.8, 1.5]}}}, "fastest_reaction_by_r²SCAN+rVV10_at_400_C": {"equation": "O–H* + TaCl₅ → O–TaCl₄* + HCl", "doubts": ["Some of these results are doubtful; see the notes after them."], "sort": "exchange of its Cl with the face's O–H", "lengths_at_its_top_Å": {"O–H, parting": 2.29, "H–Cl, forming": 1.29, "Ta–O, forming": 1.92}, "reaction_energy_with_the_by_product_in_the_gas_eV": {"r²SCAN+rVV10": -0.92, "rev-vdW-DF2": -0.73, "optB88-vdW": -0.89, "HSE06-D3(BJ)": -0.94, "ωB97M-V": -1.03, "spread": "0.30 eV (33%)"}, "desorption_barrier_of_the_by_product_eV": {"r²SCAN+rVV10": 0.22, "rev-vdW-DF2": 0.19, "optB88-vdW": 0.23, "HSE06-D3(BJ)": 0.23, "ωB97M-V": 0.19, "spread": "0.04 eV (18%)"}, "vibrations": "calculated", "log10_prefactor_per_second_at_400_C": 15.1, "notes_on_the_results": {"doubts": ["Another proposed path, which might be lower, came to nothing in DFT.", "Its saddle is very loose, or another motion's."]}}}}, "inhibitor_on_the_clean_surfaces": {"Ru(0001)": {"cell": "1.01 nm², 64 atoms before the gas, 3×3 k-points and 510 eV", "whole_molecule": {"held_by": "1 bond between its N and the face's Ru", "shortest_distances_Å": {"its N to the face's Ru": 2.35}, "its_most_stretched_bond": "Si–N, by 5%", "bader_charge_of_the_bound_molecule_e": 0.03, "binding_energy_eV": {"r²SCAN+rVV10": -1.45, "rev-vdW-DF2": -1.1, "optB88-vdW": -1.15, "spread": "0.35 eV (24%)"}, "vibrations": "calculated", "desorption": {"log10_prefactor_per_second_at_400_C": 18.4, "log10_rate_constant_per_second": {"r²SCAN+rVV10": [5.0, 8.0, 9.9], "rev-vdW-DF2": [8.4, 10.7, 12.1], "optB88-vdW": [7.9, 10.3, 11.7], "spread": [3.4, 2.7, 2.2]}}}, "fastest_reaction_by_r²SCAN+rVV10_at_400_C": {"equation": "SiMe₃(NMe₂) → C₅H₁₄NSi* + H*, by C–H scission", "doubts": ["Some of these results are doubtful; see the notes after them."], "sort": "scission of one of its C–H bonds", "lengths_at_its_top_Å": {"C–H, parting": 1.45}, "bader_charge_of_the_gas's_atoms_at_its_end_e": -0.6, "vibrations": "calculated", "log10_prefactor_per_second_at_400_C": 12.0, "notes_on_the_results": {"doubts": ["By r²SCAN+rVV10 at 400 °C its H could return within a second, so its rate holds only if that H is carried off.", "Its reaction energy is that of a lower form of the product, to which no way was calculated."]}}, "other_reactions": [{"equation": "SiMe₃(NMe₂) → SiMe₃* + NMe₂*", "doubts": ["Some of these results are doubtful; see the notes after them."], "notes_on_the_results": {"doubts": ["No path was found.", "On its path the molecule comes near its periodic image, so the values include that contact.", "Its reaction energy is that of a lower form of the product, to which no way was calculated."]}}]}, "SiO₂": {"cell": "1.45 nm², 101 atoms before the gas, 1×1 k-points and 540 eV", "whole_molecule": {"held_by": "1 hydrogen bond between its N and the face's H", "shortest_distances_Å": {"its N to the face's H": 1.61}, "its_most_stretched_bond": "Si–N, by 3%", "bader_charge_of_the_bound_molecule_e": 0.12, "binding_energy_eV": {"r²SCAN+rVV10": -1.08, "rev-vdW-DF2": -1.06, "optB88-vdW": -1.3, "HSE06-D3(BJ)": -1.18, "ωB97M-V": -1.06, "spread": "0.24 eV (22%)"}, "vibrations": "calculated", "desorption": {"log10_prefactor_per_second_at_400_C": 18.2, "log10_rate_constant_per_second": {"r²SCAN+rVV10": [8.8, 10.9, 12.2], "rev-vdW-DF2": [9.0, 11.1, 12.4], "optB88-vdW": [6.7, 9.3, 10.9], "HSE06-D3(BJ)": [7.9, 10.2, 11.7], "ωB97M-V": [9.1, 11.1, 12.4], "spread": [2.4, 1.8, 1.5]}}}, "fastest_reaction_by_r²SCAN+rVV10_at_400_C": {"equation": "O–H* + SiMe₃(NMe₂) → O–SiMe₃* + HNMe₂", "doubts": ["Some of these results are doubtful; see the notes after them."], "sort": "exchange of its NMe₂ with the face's O–H", "lengths_at_its_top_Å": {"O–H, parting": 2.16, "H–N, forming": 1.02, "Si–O, forming": 1.93}, "reaction_energy_with_the_by_product_in_the_gas_eV": {"r²SCAN+rVV10": -0.99, "rev-vdW-DF2": -0.92, "optB88-vdW": -1.02, "HSE06-D3(BJ)": -1.01, "ωB97M-V": -1.0, "spread": "0.10 eV (10%)"}, "desorption_barrier_of_the_by_product_eV": {"r²SCAN+rVV10": 0.51, "rev-vdW-DF2": 0.47, "optB88-vdW": 0.66, "HSE06-D3(BJ)": 0.54, "ωB97M-V": 0.54, "spread": "0.19 eV (37%)"}, "vibrations": "calculated", "log10_prefactor_per_second_at_400_C": 12.1, "notes_on_the_results": {"doubts": ["An approximate top stands in for its transition state, so its rate is rough.", "Its top is a saddle that a separate search of ours found, and wasn't converged again here."]}}}}, "inhibitor_layers": {"Ru(0001)": {"form": "a layer of SiC₅H₁₄N from SiMe₃(NMe₂), held by C–Ru and N–Ru bonds (SiMe₃(NMe₂) → SiC₅H₁₄N* + ½ H₂)", "molecules_in_the_cell": 3, "molecules_per_nm2": 1.9, "height_Å": 5.4, "bonds_to_the_face": {"C–Ru": {"for_each_molecule": 3.0, "mean_Å": 2.33}, "N–Ru": {"for_each_molecule": 1.0, "mean_Å": 2.34}}, "share_of_the_face_hidden_from_above": 0.8, "widest_opening_from_above_Å": 1.8, "widest_opening_with_one_missing_Å": 7.6, "energy_of_adding_the_first_eV": {"r²SCAN+rVV10": -1.65, "rev-vdW-DF2": -1.35, "optB88-vdW": -1.29, "spread": "0.36 eV (22%)"}, "loss_by_heat": {"equation": "C₅H₁₄NSi* → CH₂* + C₄H₁₂NSi*", "doubts": ["Only the scission of one of each molecule's Si–C bonds was searched. Its other bonds may part far sooner.", "Some of these results are doubtful; see the notes after them."], "vibrations": "calculated and estimated", "log10_rate_of_crossing_its_top_per_molecule_per_second": {"r²SCAN+rVV10": [10.6, 11.1, 11.4], "rev-vdW-DF2": [10.8, 11.3, 11.5], "optB88-vdW": [10.1, 10.7, 11.1], "spread": [0.7, 0.6, 0.4]}, "notes_on_the_results": {"doubts": ["By r²SCAN+rVV10 at 400 °C its product mostly falls back, so its rate of crossing is an upper limit on its decomposing by this path.", "Another proposed path, which might be lower, came to nothing in DFT.", "In C₅H₁₄NSi* → CH₂* + C₄H₁₂NSi* nothing was followed to the gas. Its products were reached by no joined path, and may still lie far above their lowest places. So the molecule may decompose nearly as fast as it crosses that top.", "Its reaction energy is that of a lower form of the product, to which no way was calculated."]}}, "loss_by_NH₃": {"equation": "C₅H₁₄NSi* + NH₃ → SiMe₃(NMe₂) + NH₂*", "doubts": ["Some of these results are doubtful; see the notes after them."], "reaction_energy_with_the_by_product_in_the_gas_eV": {"r²SCAN+rVV10": 0.57, "rev-vdW-DF2": 0.37, "optB88-vdW": 0.4, "spread": "0.20 eV (35%)"}, "vibrations": "calculated", "log10_rate_per_molecule_per_second": {"r²SCAN+rVV10": [-3.8, -2.3, -1.4], "rev-vdW-DF2": [-4.8, -3.1, -2.0], "optB88-vdW": [-4.1, -2.6, -1.6], "spread": [1.0, 0.8, 0.6]}, "notes_on_the_results": {"doubts": ["The layer is crowded, in that its weakest molecule gains 0.4 eV less than a lone one in r²SCAN+rVV10. Any one molecule's loss can relieve that, so a fast loss may only thin the layer."]}}}, "SiO₂": {"form": "a layer of SiC₃H₉ from SiMe₃(NMe₂), held by Si–O bonds, in place of some of the face's H (SiMe₃(NMe₂) + H* → SiC₃H₉* + C₂H₇N)", "molecules_in_the_cell": 4, "molecules_per_nm2": 2.8, "height_Å": 3.1, "bonds_to_the_face": {"Si–O": {"for_each_molecule": 1.0, "mean_Å": 1.67}}, "share_of_the_face_hidden_from_above": 0.79, "widest_opening_from_above_Å": 3.2, "widest_opening_with_one_missing_Å": 5.1, "face's_protons_left_in_the_cell": {"O–H": 2}, "energy_of_adding_the_first_eV": {"r²SCAN+rVV10": -1.06, "rev-vdW-DF2": -0.97, "optB88-vdW": -1.11, "HSE06-D3(BJ)": -1.12, "ωB97M-V": -1.06, "spread": "0.15 eV (14%)"}, "loss_by_heat": {"equation": "C₃H₉OSi* + H* → C₃H₁₀OSi", "doubts": ["Some of these results are doubtful; see the notes after them."], "reaction_energy_with_the_by_product_in_the_gas_eV": {"r²SCAN+rVV10": 2.16, "rev-vdW-DF2": 1.95, "optB88-vdW": 2.21, "HSE06-D3(BJ)": 2.31, "ωB97M-V": 2.17, "spread": "0.36 eV (17%)"}, "vibrations": "calculated and estimated", "log10_rate_per_molecule_per_second": {"r²SCAN+rVV10": [-1.4, 2.0, 4.1], "rev-vdW-DF2": [-0.4, 2.7, 4.7], "optB88-vdW": [-1.5, 2.2, 4.3], "HSE06-D3(BJ)": [-2.5, 1.3, 3.5], "ωB97M-V": [-1.7, 1.8, 3.9], "spread": [2.1, 1.4, 1.2]}, "notes_on_the_results": {"doubts": ["Its top has no imaginary vibration among the atoms that were moved, so it's very flat, or needs more of the face to move.", "A path with a saddle 0.28 eV lower was passed over, for its poorer product or its other stages.", "The step C₃H₉OSi* + H* → C₃H₁₀OSi uses up a cell's 2 remaining acidic H, so by itself it can take at most 2 of its 4 molecules, and only thins the layer.", "The layer is crowded, in that its weakest molecule gains 0.4 eV less than a lone one in r²SCAN+rVV10. Any one molecule's loss can relieve that, so a fast loss may only thin the layer."]}}, "loss_by_NH₃": {"equation": "C₃H₉Si* + NH₃ → C₃H₁₁NSi + H*", "doubts": ["Some of these results are doubtful; see the notes after them."], "reaction_energy_with_the_by_product_in_the_gas_eV": {"rev-vdW-DF2": 1.04, "optB88-vdW": 1.29, "HSE06-D3(BJ)": 1.15, "ωB97M-V": 1.1}, "vibrations": "calculated", "log10_rate_per_molecule_per_second": {"optB88-vdW": [-8.4, -6.3, -4.9], "HSE06-D3(BJ)": [-8.9, -6.7, -5.2], "ωB97M-V": [-8.9, -6.6, -5.2]}, "notes_on_the_results": {"doubts": ["The layer is crowded, in that its weakest molecule gains 0.4 eV less than a lone one in r²SCAN+rVV10. Any one molecule's loss can relieve that, so a fast loss may only thin the layer."]}}}}, "precursor_on_a_full_layer": {"SiO₂": {"note": "These take the layer as given, though r²SCAN+rVV10 doesn't show it to stay at 400 or 550 °C.", "cell": "1.45 nm², with 149 atoms in the slab and its layer, 1×1 k-points and a cutoff of 540 eV", "whole_molecule": {"held_by": "no bond or hydrogen bond, going by distances", "shortest_distances_Å": {"its Cl to an inhibitor's H": 2.88}, "height_of_its_Ta_above_the_undisturbed_layer's_highest_heavy_atom_Å": 1.4, "bader_charge_of_the_bound_molecule_e": 0.0, "binding_energy_eV": {"r²SCAN+rVV10": -0.53, "rev-vdW-DF2": -0.48, "optB88-vdW": -0.73, "HSE06-D3(BJ)": -0.69, "ωB97M-V": -0.62, "spread": "0.25 eV (47%)"}, "vibrations": "estimated", "desorption": {"log10_rate_constant_per_second": {"r²SCAN+rVV10": [13.0, "at once", "at once"], "rev-vdW-DF2": ["at once", "at once", "at once"], "optB88-vdW": [11.0, 12.3, 13.1], "HSE06-D3(BJ)": [11.4, 12.6, "at once"], "ωB97M-V": [12.1, 13.1, "at once"]}}}, "fastest_reaction_by_r²SCAN+rVV10_at_400_C": {"equation": "O–[C₃H₉Si]* + TaCl₅ → O–TaCl₄* + [C₃H₉Si]Cl, where the inhibitor's group is in square brackets", "doubts": ["Some of these results are doubtful; see the notes after them."], "sort": "an attack across the Si–O bond that anchors the inhibitor", "lengths_at_its_top_Å": {"Si–O, parting": 2.98, "Si–Cl, forming": 3.4, "Ta–O, forming": 2.0}, "reaction_energy_with_the_by_product_in_the_gas_eV": {"r²SCAN+rVV10": -0.59, "optB88-vdW": -0.43, "HSE06-D3(BJ)": -0.63, "ωB97M-V": -0.67}, "desorption_barrier_of_the_by_product_eV": "The products lie under 0.1 eV higher apart than where the path ended, which may be a strained state.", "vibrations": "estimated", "notes_on_the_results": {"doubts": ["Its saddle wasn't followed down to the reactants and the products."]}}, "other_reactions": [{"equation": "O–H* + TaCl₅ → O–TaCl₄* + HCl", "r²SCAN+rVV10": {"reaction_energy_with_the_by_product_in_the_gas_eV": 0.58}}]}}, "precursor_on_a_layer_with_one_molecule_missing": {"Ru(0001)": {"note": "These take the layer as given, though r²SCAN+rVV10 doesn't show it to stay at 250 or 400 or 550 °C.", "cell": "1.57 nm², with 142 atoms in the slab and its layer, 2×2 k-points and a cutoff of 510 eV", "not_searched": ["No further reaction was searched, since in the learned potential the precursor reacts freely with the face itself."], "whole_molecule": {"held_by": "bonding of its Ta to the face's Ru and bonding of its Cl to the face's Ru", "shortest_distances_Å": {"its Cl to the face's Ru": 2.44, "its Ta to the face's Ru": 2.47}, "height_of_its_Ta_above_the_undisturbed_layer's_highest_heavy_atom_Å": -2.4, "bader_charge_of_the_bound_molecule_e": -0.95, "binding_energy_eV": {"r²SCAN+rVV10": -4.31, "rev-vdW-DF2": -3.7, "optB88-vdW": -3.67, "spread": "0.64 eV (15%)"}, "vibrations": "estimated", "desorption": {"log10_prefactor_per_second_at_400_C": 18.0, "log10_rate_constant_per_second": {"r²SCAN+rVV10": [-22.7, -13.6, -7.9], "rev-vdW-DF2": [-16.9, -9.1, -4.2], "optB88-vdW": [-16.6, -8.8, -4.0], "spread": [6.1, 4.8, 3.9]}}}, "fastest_reaction_by_r²SCAN+rVV10_at_400_C": {"equation": "TaCl₅ → TaCl₄* + Cl*", "doubts": ["Some of these results are doubtful; see the notes after them."], "sort": "scission of its Ta–Cl bond", "lengths_at_its_top_Å": {"Ta–Cl, parting": 2.98}, "vibrations": "from the clean face and estimated", "log10_prefactor_per_second_at_400_C": 13.2, "notes_on_the_results": {"doubts": ["By r²SCAN+rVV10 at 400 °C its product mostly falls back, so its rate rests on the assumed further step, and would be higher if that is quicker, as when its parts move apart on the metal or one of them desorbs.", "Its saddle wasn't followed down to the reactants and the products."]}}}, "SiO₂": {"note": "These take the layer as given, though r²SCAN+rVV10 doesn't show it to stay at 400 or 550 °C.", "cell": "1.45 nm², with 137 atoms in the slab and its layer, 1×1 k-points and a cutoff of 540 eV", "whole_molecule": {"held_by": "bonding of its Ta to the face's O and hydrogen bonding of its Cl to the face's H", "shortest_distances_Å": {"its Cl to the face's H": 2.54, "its Ta to the face's O": 2.23}, "height_of_its_Ta_above_the_undisturbed_layer's_highest_heavy_atom_Å": -0.4, "bader_charge_of_the_bound_molecule_e": -0.07, "binding_energy_eV": {"r²SCAN+rVV10": -0.85, "rev-vdW-DF2": -0.63, "optB88-vdW": -0.92, "HSE06-D3(BJ)": -0.94, "ωB97M-V": -0.97, "spread": "0.34 eV (40%)"}, "vibrations": "estimated", "desorption": {"log10_prefactor_per_second_at_400_C": 17.6, "log10_rate_constant_per_second": {"r²SCAN+rVV10": [9.4, 11.2, 12.4], "rev-vdW-DF2": [11.5, 12.9, "at once"], "optB88-vdW": [8.7, 10.7, 12.0], "HSE06-D3(BJ)": [8.5, 10.6, 11.8], "ωB97M-V": [8.2, 10.3, 11.6], "spread": [3.3, 2.6, null]}}}, "fastest_reaction_by_r²SCAN+rVV10_at_400_C": {"equation": "O–H* + TaCl₅ → O–TaCl₄* + HCl", "sort": "exchange of its Cl with the face's O–H", "lengths_at_its_top_Å": {"O–H, parting": 1.35, "H–Cl, forming": 1.48, "Ta–O, forming": 2.03}, "reaction_energy_with_the_by_product_in_the_gas_eV": {"r²SCAN+rVV10": -0.05, "rev-vdW-DF2": 0.04, "optB88-vdW": -0.19, "HSE06-D3(BJ)": -0.21, "ωB97M-V": -0.21, "spread": "0.25 eV"}, "desorption_barrier_of_the_by_product_eV": {"r²SCAN+rVV10": 0.47, "rev-vdW-DF2": 0.34, "optB88-vdW": 0.4, "HSE06-D3(BJ)": 0.37, "ωB97M-V": 0.37, "spread": "0.13 eV (28%)"}, "vibrations": "calculated and from the clean face and estimated", "log10_prefactor_per_second_at_400_C": 13.2}, "other_reactions": [{"equation": "O–[C₃H₉Si]* + TaCl₅ → O–TaCl₄* + [C₃H₉Si]Cl, where the inhibitor's group is in square brackets", "r²SCAN+rVV10": {"reaction_energy_with_the_by_product_in_the_gas_eV": -0.48}}]}}, "comparison": {"about": "These are calculated steps on ideal slabs, and no forecast of whether or where a film grows, even where the methods agree. A rule that we built on such steps called 22 of 50 published cases of selective deposition rightly (44%), where always saying “no selectivity” gets 25. What follows comes from the same states as the rates above. The precursor's uptake is how often an empty site gains it for at least a second. Where the bound molecule stays that long, every collision is assumed to count, less any that a calculated saddle before that state turns back. Otherwise it's the collisions times the chance of its likeliest reaction that leaves its central atom there. It has a range where a product can fall back or carry that atom off, or where the whole molecule, if it ignored its neighbours, would fill most sites but leaves within a second, as the further step that uses that state up takes a second or no time. Where r²SCAN+rVV10 has a by-product leave within that second, its calculated exit is the further step, and gives no range. By our own criterion the inhibitor stays where a lone molecule takes the layer's form within 100 s at 100 Pa, and then can't return to the gas within a second. A form that loses an H to a metal, or an acidic one to a bare metallic nitride's N or a metal's adsorbed O (whose hop to the metal is assumed), stays instead unless it's over 0.2 eV uphill in free energy, with that H adsorbed or gone as H₂ at 0.1 Pa, and always where we lack the H's energy. The layer is then taken to be complete, unless heat removes one of its molecules, or takes one over the top of a scission on a metal (other than a β hydrogen's), within a second, which may only thin it, and the precursor then has no rate. Nor has it where a form that wouldn't last crosses such a top, or loses one of two fragments other than H, sooner than it returns to the gas. Otherwise, where no form stays the surface is taken to be clean, though a few molecules may still break there, and where only another form does, whose layer wasn't calculated, the precursor has no rate. A layer is full by our own cut-off on what a further molecule gains, and a missing molecule's site is as it was before the inhibitor came. Further bonds, cross-links and reactions of a molecule's leftover ligands are left out, and only a few sorts of loss were searched. A form that has given off a by-product is assumed not to return, though on a hydroxylated oxide it might, by taking a neighbouring OH's proton.", "the_inhibitor's_fate": {"Ru(0001)": {"note": "These leave out a possible way of decomposing, which wasn't searched.", "r²SCAN+rVV10": ["thins or decomposes", "thins or decomposes", "thins or decomposes"], "rev-vdW-DF2": ["thins or decomposes", "thins or decomposes", "thins or decomposes"], "optB88-vdW": ["thins or decomposes", "thins or decomposes", "thins or decomposes"]}, "SiO₂": {"r²SCAN+rVV10": ["stays", "is thinned by heat", "is thinned by heat"], "rev-vdW-DF2": ["stays", "is thinned by heat", "is thinned by heat"], "optB88-vdW": ["stays", "is thinned by heat", "is thinned by heat"], "HSE06-D3(BJ)": ["stays", "is thinned by heat", "is thinned by heat"], "ωB97M-V": ["stays", "is thinned by heat", "is thinned by heat"]}}, "log10_of_the_precursor's_uptake_on_Ru(0001)_over_that_on_SiO₂": {"without the inhibitor": {"r²SCAN+rVV10": [0.0, 0.2, 0.4], "rev-vdW-DF2": [0.4, 0.8, 1.0], "optB88-vdW": [0.0, 0.1, 0.2], "spread": [0.4, 0.7, 0.8]}}, "at_400_C": {"the inhibitor": "By r²SCAN+rVV10, on Ru(0001) the inhibitor thins or decomposes, and on SiO₂ it is thinned by heat. On Ru(0001) the layer's form lasts only if the H that it loses is carried off. On Ru(0001) heat breaks up a better-held molecule of the layer in very roughly 10^-11 s (C₅H₁₄NSi* → CH₂* + C₄H₁₂NSi*, -0.7 eV), though its fragments may rejoin. What that leaves can differ from the calculated gap. On Ru(0001) NH₃ removes a better-held molecule of the layer in about 10^2 s (C₅H₁₄NSi* + NH₃ → SiMe₃(NMe₂) + NH₂*, +0.6 eV), which may only thin it, as it's crowded. What that leaves can differ from the calculated gap. On SiO₂ the inhibitor's own barrier is rough, as its top is no saddle. On SiO₂ heat removes a better-held molecule of the layer in very roughly 10^-2 s (C₃H₉OSi* + H* → C₃H₁₀OSi, +2.2 eV), but that uses up the acidic H, and so only thins it. What that leaves can differ from the calculated gap.", "without the inhibitor": "By r²SCAN+rVV10, on Ru(0001) the precursor binds by 4.1 eV and stays, and is assumed to be taken up at every collision, which is an upper limit, as any barrier on its way in is left out. On SiO₂ the precursor is taken up by reacting (O–H* + TaCl₅ → O–TaCl₄* + HCl), at about 10^4 s⁻¹. Its calculated uptake is within tenfold on the two by all 3 methods. It's over 1 s⁻¹ on both by all 3 methods."}}, "run_times": {"about": "Measured hours of all the calculations that this pair draws on, most of which other records share. A card is a GPU.", "programs": ["dft", "dft", "PET-MAD-S 1.6.0", "simple-dftd3 1.7"], "r²SCAN+rVV10": {"core_hours": 1715.47}, "rev-vdW-DF2": {"core_hours": 158.89}, "optB88-vdW": {"core_hours": 182.42}, "HSE06-D3(BJ)": {"core_hours": 23.49, "card_hours": 0.13}, "ωB97M-V": {"core_hours": 107.94, "card_hours": 0.23}, "searches, and other runs": {"core_hours": 547.35, "card_hours": 0.2}}}